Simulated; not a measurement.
{"formula": "Ni2Nb9S6", "space_group": "P-62m", "property": "orbital make-up of the electronic states", "method": {"name": "r²SCAN, with Löwdin's projections of the states", "program": "our DFT code", "known_error": "In our tests on 61 crystals, our DFT code and VASP agreed within 0.05 eV on a centre and 1 point on a share nine times in ten, but another choice of orbitals often changes a share by 10 to 60% of itself, and typically moves a centre by 0.1 eV, or by 0.3 for an early metal's d and 0.7 for a metal's p."}, "notes": ["Our DFT code projects the states on free atoms' orbitals, made orthogonal by Löwdin's method, and our own script averages over energy, so counts and shares are approximate.", "A shell's centre is the mean energy of the middle 80% of its filled states, over all its element's atoms, and its marks are the means around their 10% and 90% points. Its count includes its share of the bonds, so a formally empty shell has one too.", "Energies are from the Fermi level, and states are counted down to −12 eV, or −17 for Nb 4d and S 3p. A shell may have gaps between its marks, so its centre is a mean and needn't be a level. Weight in a distant band can pull a mark far out, and the centre too.", "Densities of states are of both spins, and are converged to about 5%, except beside narrow peaks and in dips. Those at the Fermi level are averaged over about 0.1 eV, so beside a steep edge they take in its tail.", "The rest of the states lies in shells that aren't named, such as most elements' outer s, or in no orbital, as between the atoms. Most metals' empty p shells aren't projected on, so their neighbours' counts and shares take in part of that weight."], "structure": {"cell": {"a": 10.236, "c": 3.399}, "sites": [["Ni", "2c", "1/3", "2/3", 0], ["Nb", "3f", 0.4532, 0, 0], ["Nb", "6k", 0.1974, 0.7377, 0.5], ["S", "3f", 0.6991, 0, 0], ["S", "3g", 0.2738, 0, 0.5]], "relaxed_in": "r²SCAN", "starting_structure": "a calculated one from the Open Quantum Materials Database"}, "values": {"filled_shells": {"Ni 3d": {"electrons_per_atom": 8.7, "centre_eV": -2.64, "lower_mark_eV": -3.4, "upper_mark_eV": -0.9}, "Nb 4d": {"electrons_per_atom": 4.2, "centre_eV": -2.7, "lower_mark_eV": -6.6, "upper_mark_eV": -0.5}, "S 3p": {"electrons_per_atom": 4.4, "centre_eV": -4.88, "lower_mark_eV": -6.4, "upper_mark_eV": -2.3}}, "states_at_the_fermi_level_per_eV_per_atom": 0.39, "mean_states_per_eV_per_atom_in_ranges_from_the_fermi_level": {"−1.5 to 0 eV": 0.79, "−0.3 to 0 eV": 0.54, "0 to 0.3 eV": 0.33, "0 to 1.5 eV": 0.61}, "shares_at_the_fermi_level_percent": {"Nb 4d": 69, "Ni 3d": 20, "S 3p": 6, "the rest": 5}, "states_at_the_fermi_level_per_eV_per_atom_of_its_element": {"Ni 3d": 0.65, "Nb 4d": 0.51, "S 3p": 0.061}}, "ground_state": {"method": "r²SCAN", "program": "our DFT code", "energy_above_hull_meV_per_atom": 0, "magnetic_order": "none"}, "notes_on_the_results": {"notes": ["Within 1.5 eV of the Fermi level the density of states, per eV and atom and averaged over about 0.1 eV, is highest (1.61) at −1.30 eV. It stays above half of that from −1.68 to −1.07 eV, which reaches beyond those 1.5 eV. Within 1.5 eV of the Fermi level it is lowest (0.31) at +0.25 eV."]}, "run_times": {"this_property": ["Our DFT code, r²SCAN single point with density of states (17 atoms, 176 k-points, 1,216-point k-mesh for the density of states): 62 s on 16 vCPUs (AMD EPYC)."]}}